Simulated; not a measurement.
{"formula": "C9H13Cl2CoNS2", "space_group": "P-1", "property": "refractive index and optical absorption", "method": {"name": "r²SCAN+rVV10 by independent particles, moved to HSE06's gap, without excitons, local fields, phonons or spin–orbit coupling", "program": "dft", "known_error": "We have no test on magnets, and in our tests on 54 other crystals with direct gaps over 1.2 eV, it missed the refractive index measured below the gap by 3% on average."}, "notes": ["The onsets share the error of HSE06's gap. In our tests on 44 magnetic insulators of 3d metals, HSE06 missed the measured gap, mostly an edge of absorption, by 0.7 eV on average, and was usually too wide.", "Coordinates of k are in the reciprocal axes of the conventional cell.", "The remaining notes are on the crystal's structure and ground state.", "Without a U, the gap in r²SCAN+rVV10 of a compound with moments on an open d shell can be several times too narrow.", "r²SCAN+rVV10 can choose the wrong magnetic order, or give one to a crystal that really has none."], "caution": "Some of these results are doubtful; see the notes after them.", "values": {"refractive_index_at_long_wavelengths": 1.75, "electronic_permittivity": 3.07, "refractive_index_at_589_nm": 1.78, "refractive_index_at_589_nm_by_polarisation": {"at 35° from a": 1.72, "at 51° from b": 1.8, "at 42° from b": 1.82}, "birefringence_at_long_wavelengths": 0.09, "birefringence_at_589_nm": 0.097, "abbe_number": 36, "onset_of_direct_absorption_at_1_per_μm_eV": 3.56, "onset_above_band_gap_eV": 0.05, "onset_of_direct_absorption_at_10_per_μm_eV": 5.06, "direct_absorption_at_589_nm_per_μm": 0, "efficiency_of_an_ideal_solar_cell_0.5_μm_thick_by_direct_absorption_percent": 0.6}, "structure": {"cell": {"a": 7.387, "b": 8.49, "c": 10.453, "alpha": 80.78, "beta": 83.24, "gamma": 69.13}, "sites": [["N", "2i", 0.04, 0.3161, 0.2376], ["H", "2i", 0.0781, 0.2619, 0.7683], ["H", "2i", 0.116, 0.5275, 0.525], ["H", "2i", 0.1729, 0.692, 0.0476], ["H", "2i", 0.1915, 0.0944, 0.0276], ["H", "2i", 0.2994, 0.3782, 0.6193], ["H", "2i", 0.3445, 0.3953, -0.0073], ["H", "2i", 0.4201, 0.0943, 0.0648], ["H", "2i", 0.4205, 0.5801, 0.8025], ["H", "2i", 0.4216, 0.0826, 0.3521], ["H", "2i", 0.403, 0.0799, 0.7302], ["H", "2i", 0.4134, 0.3549, 0.3096], ["H", "2i", 0.4234, 0.5614, 0.3086], ["H", "2i", 0.4626, 0.8685, 0.4151], ["Co", "2i", 0.0418, 0.8888, 0.6665], ["C", "2i", 0.0054, 0.3879, 0.7965], ["C", "2i", 0.0491, 0.5263, 0.7296], ["C", "2i", 0.137, 0.5856, 0.1017], ["C", "2i", 0.1776, 0.2895, 0.1396], ["C", "2i", 0.1923, 0.5061, 0.6131], ["C", "2i", 0.2307, 0.4222, 0.0702], ["C", "2i", 0.2707, 0.113, 0.1029], ["C", "2i", 0.4581, 0.9553, 0.326], ["C", "2i", 0.4916, 0.5699, 0.7053], ["S", "2i", 0.2714, 0.9454, 0.234], ["S", "2i", 0.3154, 0.6592, 0.5845], ["Cl", "2i", 0.0976, 0.1315, 0.5369], ["Cl", "2i", 0.185, 0.9097, 0.8503]], "relaxed_in": "r²SCAN+rVV10", "starting_structure": "a measured one from the Crystallography Open Database"}, "ground_state": {"method": "r²SCAN+rVV10", "program": "dft", "energy_above_hull_meV_per_atom": 144, "magnetic_order": "antiferromagnetic"}, "notes_on_the_results": {"notes": ["Every transition is moved up by 2.02 eV, which makes the least direct gap 3.55 eV, as in HSE06. The band gap in HSE06 is 3.51 eV, and without phonons nothing is absorbed between the two.", "The transition across r²SCAN+rVV10's least direct gap, at a point near k = (−0.08, 0.19, 0.5), is forbidden or nearly so: its Kane energy 2|p|²/m is under 0.01 eV. No transition at that point up to 3.0 eV higher has a mean Kane energy of 1 eV.", "Some polarisation reaches 1 per μm at 3.55 eV, but from 3.85 to 4.58 eV none does, and only at 4.66 eV do they all. The first polarisation lies nearly perpendicular to the ab plane and the last at 34° from b, 65° apart. In between, the strongest absorption falls back to 0.00 per μm, at 4.22 eV.", "Up to 11 eV, the mean ε₂, smoothed by 0.1 eV, has peaks of 0.20 at 3.8 eV, 0.70 at 5.1 eV, 3.1 at 6.9 eV and 1.9 at 7.9 eV.", "The shift exceeds the gap that it corrects, so the strength of the absorption near the edge is uncertain. Where that absorption is strong, the index is uncertain too, even at long wavelengths. In a magnet one shift for all transitions is crude, and those within an ion's own shell, which colour many such crystals, are missing.", "A weaker band lies below the main absorption, and the onset at 1 per μm may be either's."]}, "run_times": {"this_property": ["HSE06 single point with band energies (56 atoms, 12 k-points, bands at 7 k-points, spin-polarised): 3.2 min on 32 vCPUs (Intel Xeon).", "r²SCAN+rVV10 single point with independent-particle optics (56 atoms, 60 k-points, 249 bands, k·p interpolation between the k-points, spin-polarised): 3.2 min on 16 vCPUs (AMD EPYC).", "r²SCAN+rVV10 single point with independent-particle optics (56 atoms, 60 k-points, 1 k-point for the optics, 84 empty bands, spin-polarised): 13 min on 16 vCPUs (AMD EPYC).", "Together these used 6.1 vCPU-hours."]}}